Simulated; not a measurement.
{"material": "amorphous Hf₃₇Zr₃₃Sr₃₀ oxynitride with 41% N", "family": "amorphous high-κ oxides", "design": {"base": "Hf", "second": "Sr", "second_percent": 30, "third": "Zr", "third_percent": 33, "fourth": null, "fourth_percent": 0, "nitrogen": 41}, "nominal_atomic_percent": {"Hf": 15.35, "N": 23.99, "O": 34.53, "Sr": 12.44, "Zr": 13.69}, "method": "One cell of this glass, which learned potentials quenched from the melt and DFT then relaxed. One cell's values scatter about the glass's. Springs kept the hot anions from pairing. So fast a quench leaves more disorder than a real glass has, and the composition may really crystallise or unmix. VASP then calculated the cells in r²SCAN+rVV10 at one k-point, without spin. A cell counts as relaxed if no force is over 0.15 eV/Å. A learned potential proposes how the ions follow a strain or a field, and directions in which it slides are pinned. That can leave one cell's modulus a fifth too high. The moduli are Voigt's averages, an upper bound. Neighbours are counted within 1.32 times the cation's usual distance to its three nearest anions, and their means are over the cations. The mean bond length averages each kind of bond's median. The formation energy is from the elements' crystals and molecules, whose runs had their own cutoff and k-meshes, with no correction. The electrons' responses are plain r²SCAN's. The spectrum is of independent electrons on a finer mesh, with the empty bands raised by HSE06's shift. Tauc's line is fitted where α is 30,000 to 200,000 per cm, and no gap is given where it ends well below the cells' lowest transitions. The index is at 633 nm, from ε∞ in a finite field, with that spectrum's dispersion.", "check_against_measurements": {"summary": "Against measurements on dense films and bulk glasses of oxides and oxynitrides, this method's mean error, and its root-mean-square error in a change, were: density 1% low and 5% (45 cases); Young's modulus 18% low and 21% (29 cases); index 1% high and 3% (34 cases); dielectric constant κ 3% low and 37% (76 cases); Tauc gap 13% low and 23% (31 cases, and 1 with no value). Over amorphous materials of all sorts, they were 1% high and 2% for 50 bond lengths, and 1% high and 13% for 53 coordination numbers. No formation energy or thermal conductivity was compared.", "properties": {"density": {"bar": "met", "least_change_taken_as_resolved": "12%"}, "Young's modulus": {"bar": "missed, with an error in a change of 21% (23% among films), against a bar of 11% and 64% for predicting no change", "least_change_taken_as_resolved": "26%"}, "refractive index": {"bar": "missed, with an error in a change of 4.1% among films, against a bar of 3.5% and 19% for predicting no change", "least_change_taken_as_resolved": "7%"}, "dielectric constant κ": {"bar": "missed, with an error in a change of 37% (45% among films), against a bar of 15% and 90% for predicting no change", "least_change_taken_as_resolved": "57%"}, "Tauc gap": {"bar": "missed, with an error in a change of 23%, against a bar of 9% and 39% for predicting no change", "least_change_taken_as_resolved": "26%"}, "mean bond length": {"bar": "missed, with an error in a change of 2.7% among films, against a bar of 2% and 22% for predicting no change", "least_change_taken_as_resolved": "4%"}, "mean coordination number": {"bar": "missed, with an error in a change of 13% (15% among films), against a bar of 10% and 69% for predicting no change", "least_change_taken_as_resolved": "17%"}}}, "known_limit": "In the comparison with measurements, five of nine films with much La or Zr had a calculated κ of 1.6 to 1.8 times the measured one, though two of LaLuO₃ had a third too little. So a rise in κ that comes from adding either may not be real.", "atoms_in_the_cell": {"Hf": 15, "N": 24, "O": 34, "Sr": 12, "Zr": 14}, "density_g_per_cm3": 6.559, "youngs_modulus_gpa": 106.142, "mean_coordination": 5.61, "mean_bond_length_angstrom": 2.265, "formation_energy_ev_per_atom": -2.719, "static_dielectric_constant": 21.748, "refractive_index": 2.275, "tauc_gap_ev": 3.27, "bulk_modulus_gpa": 96.192, "shear_modulus_gpa": 40.325, "electronic_dielectric_constant": 4.867, "hse06_gap_between_levels_at_gamma_ev": 3.246, "failures": [], "structure_from_the_learned_potential": {"cubic_cell_side_angstrom": 11.432, "positions_angstrom": {"Hf": [[0.164, 10.076, 4.668], [2.026, 4.934, 2.437], [2.232, 10.645, 7.7], [8.048, 4.225, 4.476], [7.619, 7.882, 9.169], [5.83, 0.888, 3.685], [2.191, 11.083, 10.917], [3.062, 10.252, 2.779], [5.066, 3.789, 3.092], [10.091, 7.195, 3.688], [7.309, 7.418, 5.867], [9.508, 1.517, 4.538], [6.679, 4.915, 9.64], [1.128, 8.049, 1.986], [1.394, 8.042, 10.067]], "N": [[5.689, 1.963, 1.849], [2.722, 1.191, 7.72], [3.844, 5.358, 4.053], [5.048, 3.402, 7.473], [7.967, 1.068, 11.364], [10.849, 8.992, 2.758], [0.853, 1.1, 11.282], [1.247, 9.985, 9.436], [2.487, 8.562, 3.667], [9.559, 0.872, 2.382], [4.155, 11.237, 4.195], [2.14, 9.585, 0.874], [0.722, 10.716, 6.489], [5.14, 2.74, 4.8], [3.586, 9.286, 6.996], [8.61, 7.431, 7.401], [5.598, 5.041, 0.026], [6.97, 4.365, 2.778], [5.506, 8.267, 4.553], [6.768, 5.433, 5.653], [0.497, 6.121, 3.324], [3.24, 3.23, 10.095], [7.946, 6.35, 10.508], [9.718, 10.932, 4.846]], "O": [[6.037, 6.373, 8.418], [8.39, 2.789, 6.077], [3.738, 6.314, 6.969], [9.571, 5.559, 5.004], [9.416, 0.842, 8.72], [8.271, 3.872, 8.927], [7.619, 1.986, 3.886], [2.857, 6.676, 1.674], [4.023, 0.363, 10.417], [0.207, 3.777, 9.377], [3.496, 3.663, 1.741], [0.434, 7.322, 0.204], [1.522, 3.438, 3.722], [8.767, 9.485, 9.39], [1.404, 11.334, 3.47], [3.165, 7.279, 9.588], [6.507, 1.069, 8.265], [6.036, 2.815, 10.07], [6.309, 8.853, 7.073], [4.866, 9.419, 1.89], [9.094, 6.422, 2.062], [11.219, 2.253, 5.41], [5.718, 8.719, 9.748], [11.086, 8.19, 5.364], [7.051, 10.729, 3.357], [7.992, 9.421, 1.34], [0.839, 4.089, 0.978], [0.441, 7.053, 8.675], [0.663, 4.916, 6.411], [6.277, 0.232, 5.8], [9.804, 3.408, 3.538], [8.468, 3.896, 0.55], [8.249, 8.175, 4.178], [5.921, 6.969, 2.088]], "Sr": [[2.189, 5.072, 8.413], [10.622, 8.893, 7.679], [11.413, 1.703, 7.744], [1.768, 7.129, 5.697], [2.512, 1.569, 5.147], [0.4, 1.763, 2.238], [8.034, 10.744, 7.308], [4.601, 7.423, 0.091], [10.34, 5.449, 0.011], [9.858, 5.298, 7.65], [6.095, 10.82, 11.383], [9.927, 11.003, 10.876]], "Zr": [[4.764, 3.232, 0.147], [4.991, 9.928, 5.63], [6.678, 8.785, 2.742], [9.153, 10.402, 2.832], [1.337, 2.992, 10.781], [4.172, 7.222, 3.336], [11.367, 4.294, 4.675], [6.433, 2.19, 6.463], [7.965, 2.252, 1.628], [7.404, 5.625, 1.188], [7.935, 1.95, 9.562], [4.869, 4.889, 6.03], [4.272, 1.916, 8.82], [4.604, 7.894, 8.159]]}}, "structure_relaxed_by_dft": {"cubic_cell_side_angstrom": 11.422, "positions_angstrom": {"Hf": [[0.204, 10.055, 4.658], [2.037, 4.939, 2.424], [2.235, 10.663, 7.693], [8.057, 4.218, 4.461], [7.599, 7.865, 9.155], [5.832, 0.892, 3.694], [2.186, 11.075, 10.9], [3.049, 10.252, 2.76], [5.049, 3.795, 3.085], [10.076, 7.192, 3.699], [7.298, 7.404, 5.862], [9.51, 1.508, 4.531], [6.655, 4.89, 9.608], [1.116, 8.024, 1.977], [1.382, 8.038, 10.061]], "N": [[5.666, 1.963, 1.873], [2.721, 1.217, 7.684], [3.822, 5.358, 4.033], [5.084, 3.432, 7.506], [7.956, 1.042, 11.382], [10.836, 8.991, 2.756], [0.837, 1.1, 11.27], [1.255, 9.982, 9.417], [2.462, 8.579, 3.666], [9.569, 0.868, 2.412], [4.145, 11.235, 4.203], [2.12, 9.586, 0.864], [0.717, 10.719, 6.488], [5.155, 2.762, 4.817], [3.573, 9.289, 6.987], [8.61, 7.417, 7.392], [5.597, 5.031, 0.027], [6.963, 4.345, 2.77], [5.514, 8.247, 4.57], [6.759, 5.419, 5.621], [0.502, 6.121, 3.316], [3.225, 3.235, 10.077], [7.927, 6.326, 10.485], [9.711, 10.915, 4.86]], "O": [[6.033, 6.378, 8.412], [8.409, 2.794, 6.069], [3.739, 6.31, 6.969], [9.582, 5.563, 4.998], [9.416, 0.838, 8.742], [8.263, 3.867, 8.907], [7.622, 2.002, 3.889], [2.851, 6.679, 1.667], [4.02, 0.328, 10.355], [0.186, 3.783, 9.342], [3.48, 3.645, 1.723], [0.433, 7.297, 0.203], [1.533, 3.45, 3.708], [8.745, 9.473, 9.394], [1.406, 11.339, 3.462], [3.145, 7.272, 9.583], [6.525, 1.073, 8.282], [6.032, 2.806, 10.067], [6.303, 8.833, 7.076], [4.85, 9.381, 1.898], [9.082, 6.419, 2.065], [11.223, 2.247, 5.377], [5.703, 8.708, 9.754], [11.096, 8.178, 5.352], [7.047, 10.723, 3.368], [7.988, 9.415, 1.34], [0.835, 4.108, 0.956], [0.428, 7.052, 8.669], [0.681, 4.895, 6.403], [6.267, 0.255, 5.811], [9.804, 3.412, 3.516], [8.486, 3.867, 0.546], [8.243, 8.16, 4.18], [5.937, 6.957, 2.09]], "Sr": [[2.179, 5.079, 8.404], [10.602, 8.888, 7.659], [11.377, 1.723, 7.723], [1.777, 7.098, 5.679], [2.47, 1.578, 5.128], [0.4, 1.787, 2.227], [8.018, 10.75, 7.324], [4.597, 7.397, 0.092], [10.313, 5.45, 11.399], [9.876, 5.285, 7.658], [6.103, 10.76, 11.335], [9.902, 10.955, 10.922]], "Zr": [[4.758, 3.218, 0.15], [4.98, 9.931, 5.626], [6.685, 8.769, 2.747], [9.151, 10.374, 2.859], [1.314, 3.0, 10.759], [4.172, 7.238, 3.331], [11.362, 4.298, 4.655], [6.447, 2.208, 6.492], [7.968, 2.249, 1.644], [7.403, 5.613, 1.185], [7.947, 1.954, 9.59], [4.862, 4.879, 6.019], [4.26, 1.912, 8.816], [4.587, 7.894, 8.155]]}}, "run_times": ["melt and quench on the learned potential PET-MAD-S 1.6 (with VASP's single points, to correct its pressure), 6 runs (99 to 101 atoms): 7,509 to 7,868 s each on 4 vCPUs (AMD EPYC).", "r²SCAN+rVV10 relaxation in VASP, 6 runs (99 to 101 atoms): 361 to 1,408 s each on 16 vCPUs (AMD EPYC, Intel Xeon).", "r²SCAN response to a field in VASP, 4 runs (99 to 101 atoms): 1,350 to 3,814 s each on 16 vCPUs (AMD EPYC, Intel Xeon).", "r²SCAN+rVV10 force constants in VASP, 4 runs (99 to 101 atoms): 621 to 1,172 s each on 16 vCPUs (AMD EPYC).", "r²SCAN+rVV10 elastic constants in VASP, 6 runs (99 to 101 atoms): 990 to 2,969 s each on 16 vCPUs (AMD EPYC).", "HSE06 levels in VASP, 4 runs (99 to 101 atoms): 316 to 431 s each on 16 vCPUs (AMD EPYC).", "r²SCAN optical spectrum in VASP, 4 runs (99 to 101 atoms): 669 to 1,038 s each on 16 vCPUs (AMD EPYC, Intel Xeon)."]}